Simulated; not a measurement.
{"formula": "CeIr3Si2", "space_group": "Imma", "property": "a calculation that gave no result", "of": {"calculation": "magnetocrystalline anisotropy", "settings": {"functional": "r2SCAN", "self-consistent": false}}, "method": {"name": "magnetocrystalline anisotropy, for the crystal as relaxed in r²SCAN", "program": "dft"}, "notes": ["The remaining notes are on the crystal's structure and ground state.", "r²SCAN leaves the 4f electron of trivalent Ce at the Fermi level, which can make an insulator a metal. A partly filled 4f shell has several states in r²SCAN, and a calculation can end in one that is up to 0.1 eV per atom above the lowest.", "r²SCAN can give a metal moments that are too large, or that the real one lacks, and can choose the wrong order."], "caution": "The crystal's structure or ground state is in some doubt; see the notes after the results.", "structure": {"cell": {"a": 7.176, "b": 9.754, "c": 5.615}, "sites": [["Ce", "4e", 0, 0.25, 0.7186], ["Ir", "4c", 0.25, 0.25, 0.25], ["Ir", "8f", 0.2813, 0, 0], ["Si", "8h", 0, 0.079, 0.2]], "relaxed_in": "r²SCAN", "starting_structure": "a measured one from the Crystallography Open Database"}, "ground_state": {"method": "r²SCAN", "program": "dft", "energy_above_hull_meV_per_atom": 27, "magnetic_order": "ferromagnetic", "kind_of_order_is_decided_in_this_method": false}, "notes_on_the_results": {"notes": ["The anisotropy is not settled, since the spins' response to spin–orbit coupling could not be solved.", "The remaining notes are on the crystal's structure and ground state.", "Learned potentials relaxed some other structures of this formula and put them higher, and DFT didn't calculate them, so one may still be lower.", "The magnetic order is undecided, since the lowest states are too close to rank with confidence."]}, "run_times": {"this_calculation": ["r²SCAN single point with force-theorem magnetic anisotropy, stopped by an error (24 atoms, 96 k-points, spin-polarised): 4.6 min on 16 vCPUs (AMD EPYC)."]}}